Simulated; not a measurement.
{"formula": "Hf2Pd9In", "space_group": "P4/mmm", "property": "plasma frequency and Fermi velocity", "method": {"name": "r²SCAN", "program": "The DFT code and BoltzTraP2 26.3.1", "known_error": "In our tests on 28 metals, its plasma frequencies missed the measured ones by 13% in the median and were mostly too high, most of all in the magnets Fe and FeSn, at 1.7 and 2.6 times the measured."}, "notes": ["BoltzTraP2 interpolated the bands from 270 irreducible k-points. The sums over the Fermi surface are at 300 K, without spin–orbit coupling. The plasma frequency is Drude's, unscreened. All electrons are taken to have one mean free path λ, which isn't calculated. Correlations that make electrons heavier are left out."], "values": {"plasma_frequency_eV": 3.13, "rms_fermi_velocity_1e5_m_per_s": 5.37, "resistivity_times_mean_free_path_1e-16_ohm_m2": 29.2, "lowest_plasma_frequency_eV": 2.81, "highest_plasma_frequency_eV": 3.28, "resistivity_times_mean_free_path_along_best_axis_1e-16_ohm_m2": 25.9, "resistivity_times_mean_free_path_along_worst_axis_1e-16_ohm_m2": 39.4}, "structure": {"cell": {"a": 3.987, "c": 11.967}, "sites": [["Hf", "2g", 0, 0, 0.3306], ["Pd", "1c", 0.5, 0.5, 0], ["Pd", "2e", 0, 0.5, 0.5], ["Pd", "2h", 0.5, 0.5, 0.335], ["Pd", "4i", 0, 0.5, 0.1711], ["In", "1a", 0, 0, 0]], "relaxed_in": "r²SCAN", "starting_structure": "a calculated one from the Alexandria database"}, "ground_state": {"method": "r²SCAN", "program": "dft", "energy_above_hull_meV_per_atom": 0, "magnetic_order": "none"}, "notes_on_the_results": {"notes": ["The plasma frequency is 3.28 eV in the ab plane and 2.81 along c, with a root mean square of 3.13. On their own k-mesh, these sums have 0.21 states per eV and atom at the Fermi level.", "The resistivity times λ is 25.9 × 10⁻¹⁶ Ω m² in the ab plane and 39.4 along c, with a harmonic mean of 29.2."]}, "run_times": {"this_property": ["r²SCAN single point with band energies (12 atoms, 256 k-points, bands at 50 k-points): 25 s on 4 vCPUs (AMD EPYC).", "r²SCAN single point with band energies, 4 runs (12 atoms, 256 k-points): from 12 s (bands at 126 k-points) to 29 s (bands at 320 k-points) on 16 vCPUs (AMD EPYC), summing to 91 s.", "BoltzTraP2, band interpolation and Boltzmann transport, 3 runs (12 atoms): from 8 s (8 bands, 50 irreducible k-points) to 9 s (9 bands, 270 irreducible k-points) on 4 vCPUs (AMD EPYC), summing to 25 s.", "Together these used 28 vCPU-minutes."]}}